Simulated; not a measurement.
{"formula": "LiSr2Nb3O10", "space_group": "C2", "property": "relaxed structure and formation energy", "method": {"name": "r²SCAN", "program": "dft", "known_error": "On oxides and halides in our tests, it missed measured formation enthalpies by 0.07 eV per atom and volumes by 1% on average. Its competing phases and elements may have used any of our builds. Put on one zero, their energies agreed within 0.13 meV per atom in nine of ten, but about one magnetic run in fifty ended in another state."}, "notes": ["The hull is built from a list of measured and predicted phases of these elements, in the same method. Most of those were relaxed by a learned potential and then loosely by DFT, which in a few left the potential's cell as it was.", "In our tests the cohesive energies of 22 transition metals missed by 0.4 eV per atom on average, and a compound carries its elements' errors in proportion.", "A label such as Nb1 counts that element's sites, in the structure's order.", "The formation energy is relative to bcc Li, fcc Sr (ferromagnetic in r²SCAN, unlike the real metal; the moments lower that metal by about 8 meV per Sr atom), bcc Nb and O₂ molecules.", "Our list of phases has no other structure of this formula, so none was compared.", "The relaxed crystal is itself among the listed phases, one from the Materials Project.", "The gap in r²SCAN is typically 20 to 30% too narrow, by our tests."], "structure": {"cell": {"a": 5.556, "b": 5.557, "c": 14.14, "beta": 101.33}, "sites": [["Li", "2a", 0, 0, 0], ["Sr", "4c", 0.0802, 0.7516, 0.6604], ["Nb", "2b", 0, 0.2514, 0.5], ["Nb", "4c", 0.1575, 0.2503, 0.815], ["O", "4c", 0.0703, 0.2485, 0.6408], ["O", "4c", 0.1067, 1, 0.2133], ["O", "4c", 0.1082, 0.5, 0.2167], ["O", "4c", 0.221, 0.25, 0.9422], ["O", "4c", 0.2465, 0.9938, 0.4996]], "relaxed_in": "r²SCAN", "before_relaxation": {"source": "a calculated one from the Materials Project", "space_group": "C2", "cell": {"a": 5.653, "b": 5.643, "c": 13.958, "beta": 101.68}, "sites": [["Li", "2a", 0, 0, 0], ["Sr", "4c", 0.0835, 0.7529, 0.6671], ["Nb", "2b", 0, 0.2442, 0.5], ["Nb", "4c", 0.1616, 0.2504, 0.8232], ["O", "4c", 0.0728, 0.2479, 0.6457], ["O", "4c", 0.1018, 0.9998, 0.2038], ["O", "4c", 0.1043, 0.4998, 0.2083], ["O", "4c", 0.2274, 0.2501, 0.9548], ["O", "4c", 0.236, 0.9699, 0.4997]]}}, "values": {"formation_energy_eV_per_atom": -3.042, "energy_above_hull_meV_per_atom": 38, "cohesive_energy_eV_per_atom": 6.35, "band_gap_eV": 2.04, "gap_is_direct": false, "least_direct_gap_eV": 2.44, "density_g_per_cm3": 4.82, "volume_Å3_per_atom": 13.38, "magnetic_order": "none", "dimensions_of_bonding": 3, "is_polar": false, "nearest_neighbours_Å": {"Nb–O": 1.76, "Li–O": 2.12, "Sr–O": 2.6}, "neighbours": {"Li": "4 O at 2.12 Å [LiO₄, with angles of 98 and 136°]", "Sr": "12 O at 2.60 to 3.00 Å [SrO₁₂ cuboctahedron]", "Nb1": "6 O (4 at 1.95 and 2 at 1.98 Å) [NbO₆ octahedron]", "Nb2": "6 O (1 at 1.76, 4 at 2.00 to 2.01 and 1 at 2.41 Å) [NbO₆ octahedron, uneven bonds, angles 77 to 103°]", "O1": "2 Nb at 1.95 and 2.41 Å (179° apart) and 4 Sr (1 at 2.77, 2 at 2.79 and 1 at 2.81 Å)", "O2 and O3": "2 Nb at 2.00 to 2.01 Å (155 to 157° apart) and 2 Sr at 2.60 to 2.64 Å", "O4": "1 Nb at 1.76 Å and 2 Li at 2.12 Å", "O5": "2 Nb at 1.95 and 1.98 Å (177° apart) and 4 Sr at 2.93 to 3.00 Å"}, "shortest_distances_of_other_pairs_Å": {"Li–Nb": 3.23, "Sr–Nb": 3.5, "Li–Li": 3.93, "Sr–Sr": 3.93, "Nb–Nb": 3.93}, "lowest_mixture_of_other_formulas": [{"formula": "Sr2Nb2O7", "space_group": "Cmc2_1", "share_of_atoms": 0.458, "formation_energy_eV_per_atom": -3.201, "structure_is_from": "the Materials Project"}, {"formula": "SrNb2O6", "space_group": "P2_1/c", "share_of_atoms": 0.375, "formation_energy_eV_per_atom": -3.131, "structure_is_from": "the Materials Project"}, {"formula": "Li3NbO4", "space_group": "I-43m", "share_of_atoms": 0.167, "formation_energy_eV_per_atom": -2.628, "structure_is_from": "the Materials Project"}], "energy_above_that_mixture_meV_per_atom": 38}, "notes_on_the_results": {"notes": ["DFT reaches this structure both by itself and after a learned potential has taken the relaxation's first steps. No distortion of lower symmetry was looked for, except any that an order of spins or orbitals brings, so the crystal may be unstable against one.", "The crystal's structure is within 0.1 Å of space group I-4m2.", "Through its 4 O, Li shares corners with 4 Li (Li–O–Li 136°) and 4 Nb. Through its 12 O, Sr shares faces with 5 Sr and 8 Nb, and corners with 8 Sr. Through its 6 O, Nb1 shares faces with 8 Sr, and corners with 6 Nb (Nb–O–Nb 177 to 179°). Through its 6 O, Nb2 shares faces with 4 Sr, and corners with 2 Li and 5 Nb (Nb–O–Nb 155 to 179°).", "No moments survive from a start with parallel spins.", "The band gap is indirect, from the zone-boundary point k = (1, 0, −0.5) to Γ. The least direct gap lies at Γ. Here k is in the reciprocal axes of the conventional cell."]}, "run_times": {"relaxation_and_ground_state": ["The learned potential PET-MAD, first guess at the structure, which DFT may not use (16 atoms): 20 s on 4 vCPUs (AMD EPYC).", "r²SCAN single point (16 atoms, 48 k-points, spin-polarised): 11 s on 16 vCPUs (AMD EPYC).", "r²SCAN single point (16 atoms, 48 k-points, spin-polarised): 3 s on one H100 GPU.", "r²SCAN relaxation, 2 runs (16 atoms): 11 s (32 k-points, 7 steps) and 17 s (48 k-points, 9 steps) on 16 vCPUs (Intel Xeon).", "r²SCAN relaxation (16 atoms, 48 k-points, 8 steps): 35 s on 4 vCPUs (Intel Xeon 6975P-C).", "r²SCAN relaxation (16 atoms, 192 k-points, 2 steps): 3 s on one H100 GPU.", "r²SCAN single point with band energies, 2 runs (16 atoms, 48 k-points): 15 s (bands at 16 k-points) and 82 s (bands at 103 k-points) on 4 vCPUs (Intel Xeon).", "Together these used 21 vCPU-minutes and 6 s of an H100."]}}